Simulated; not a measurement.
{"formula": "SrLaCuS3", "space_group": "Cmcm", "property": "band gap", "method": {"name": "HSE06, without phonons or spin–orbit coupling, but for the values that name the coupling", "program": "dft", "known_error": "In our tests on 80 compounds of Cu or Ag, HSE06 missed the measured gap by 0.35 eV on average, and was usually too narrow."}, "notes": ["Coordinates of k are in the reciprocal axes of the conventional cell."], "caution": "The crystal's structure or ground state is in some doubt; see the notes after the results.", "values": {"band_gap_eV": 2.32, "gap_type": "indirect", "valence_top_at": "Γ", "conduction_bottom_at": "zone-boundary point k = (0, 1, 0)", "least_direct_gap_eV": 2.56, "least_direct_gap_at": "zone-boundary point k = (0, 1, 0)", "band_gap_with_spin_orbit_eV": 2.31}, "measured": ["Measured on SrLaCuS3 (alloy, Pnma): band gap 1.86 eV (diffuse reflectance)."], "structure": {"cell": {"a": 4.055, "b": 12.969, "c": 10.869}, "sites": [["Sr", "4c", 0, 0.2509, 0.25], ["La", "4a", 0, 0, 0], ["Cu", "4c", 0, 0.5278, 0.25], ["S", "4c", 0, 0.9242, 0.25], ["S", "8f", 0, 0.3598, 0.5833]], "relaxed_in": "r²SCAN", "starting_structure": "a calculated one from the Open Quantum Materials Database"}, "ground_state": {"method": "r²SCAN", "program": "dft", "energy_above_hull_meV_per_atom": 33, "band_gap_eV": 1.69, "magnetic_order": "none"}, "notes_on_the_results": {"notes": ["The gap with spin–orbit coupling is HSE06's, less the 0.01 eV that the coupling takes from the gap in r²SCAN on this structure.", "The remaining notes are on the crystal's structure and ground state.", "The crystal lies 33 meV per atom above another structure of this formula, one from the Materials Project in space group Pnma."]}, "run_times": {"this_property": ["HSE06 single point with band energies (12 atoms, 48 k-points, bands at 1 k-point): 19 s on 16 vCPUs (AMD EPYC).", "r²SCAN+SOC single point with band energies (12 atoms, 48 k-points, with a search for the band edges over many further k-points): 18 s on 16 vCPUs (AMD EPYC).", "Together these used 9.9 vCPU-minutes.", "Of these, the runs added for a study of the band edges with spin–orbit coupling (methods run: r²SCAN+SOC) used 4.8 vCPU-minutes.", "A calculation may also rest on runs that weren't added for it."]}}